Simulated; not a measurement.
{"formula": "InCr2F6", "space_group": "C2", "property": "spontaneous polarisation and its reversal", "method": {"name": "r²SCAN+U (U = 1 eV on Cr), by the Berry phase along a path from a relaxed non-polar structure, at 0 K", "program": "The DFT code, with our own scripts for that structure, the path, the branch and the barrier", "known_error": "The error of these figures isn't known, since our tests against measurement counted no such run."}, "notes": ["Of six far references that were found, DFT was given only the one that a learned potential, PET-OMat, chose after relaxing each itself. No value here is the potential's.", "References were sought only in the cell of the crystal's magnetic order. An antipolar order that needs a larger cell wasn't tried, and could lie far lower, even below the crystal.", "The search can miss a real ferroelectric, as in our tests it did NaNO₂, which reverses by turning its groups.", "The remaining notes are on the crystal's structure and ground state.", "In our tests on five chlorides and bromides, the gap in r²SCAN with a U was up to 1.5 eV too narrow. We have tested no fluoride, whose gap may be several eV too narrow.", "r²SCAN+U can choose the wrong magnetic order, or give one to a crystal that really has none."], "caution": "Some of these results are doubtful; see the notes after them.", "structure": {"cell": {"a": 5.642, "b": 9.044, "c": 5.865, "beta": 91.29}, "sites": [["In", "2a", 0, 0, 0], ["Cr", "2b", 0, 0.3257, 0.5], ["Cr", "2b", 0, 0.662, 0.5], ["F", "4c", 0.1227, 0.49, 0.6835], ["F", "4c", 0.1374, 0.1841, 0.6997], ["F", "4c", 0.2029, 0.815, 0.6568]], "relaxed_in": "r²SCAN+U (U = 1 eV on Cr)", "starting_structure": "a calculated one from the Alexandria database"}, "values": {"spontaneous_polarisation_μC_per_cm2": null, "switching_barrier_upper_bound_meV_per_atom": null, "polar_well_depth_upper_bound_meV_per_atom": null, "ideal_switching_field_upper_bound_MV_per_cm": null}, "ground_state": {"method": "r²SCAN+U", "program": "dft", "energy_above_hull_meV_per_atom": 87, "magnetic_order": "antiferromagnetic", "kind_of_order_is_decided_in_this_method": false}, "notes_on_the_results": {"notes": ["Those differ slightly, which adds to the error of any difference between the runs, and can by itself fail a check.", "This run failed a check, so its figures are only in these notes, as calculated, and aren't given as values. The route that was found is so long and so high that it says little of the crystal's own polarisation.", "The polarisation came out as 39.8 μC/cm², along −b. The polarisation is the change from the reference, a non-polar structure halfway to the reversed crystal, on the one branch that the Berry phase follows over 18 points of a path from there to the crystal, which are interpolated and not relaxed. It is the charge that this route carries, and one that moves other atoms, or turns whole molecules, can give another size or the opposite sign.", "Relaxed with its symmetry held, the reference has space group P-1, and came out 25.2 meV per atom above the crystal.", "With its own axes and origin, it has a = 5.115 Å, b = 5.133 Å, c = 6.433 Å, alpha = 103.74°, beta = 103.99° and gamma = 108.22°, with In at 1a (0, 0, 0), Cr at 1f (0.5, 0, 0.5), Cr at 1g (0, 0.5, 0.5), F at 2i (0.1711, 0.6534, 0.2803), F at 2i (0.2575, 0.2094, 0.4666) and F at 2i (0.3473, 0.8641, 0.7204).", "From the reference to the crystal, the crystal's sites move along the polarisation by In +0.72, Cr1 +0.04, Cr2 +1.52, F1 −0.39, F2 +0.26 and F3 +0.13 Å, measured from the mean of the F atoms. The largest shift in any direction is 1.58 Å, of In.", "Barrier to reversal: at most 214 meV per atom, at 36% of the way from the crystal to the reference. The points between the two are interpolated and not relaxed, so the hump may be far smaller or absent on a better path, and another route could be easier. Without the hump, the barrier would be the reference's own height.", "Ideal switching field: at most 311 MV/cm, from the path's steepest slope of the energy against the polarisation, with the whole crystal turning over at once. Real crystals switch at far lower fields, by moving the walls between domains, if they don't break down first.", "The path has a gap at every point that was calculated, and the reference's is 1.00 eV.", "The search found only far references, which take a large shear, or a shift of over 1.2 Å for some atom or 0.56 Å as a root mean square. A real crystal may well not switch by so long a route.", "With a U this crystal's electrons have several states, which weren't searched again in the reference. That could therefore lie lower, so its energy, the well's depth and the field aren't given as values. Where a reference slides back into the crystal, it is relaxed again from a symmetric filling of the orbitals, which can leave it tens of meV per atom too high.", "The remaining notes are on the crystal's structure and ground state.", "The magnetic order is undecided, since the lowest states are too close to rank with confidence.", "The gap depends on the order: in r²SCAN+U and on the same k-points, another state, with a net moment of 7.0 μB per formula unit, has a gap that is 0.12 eV narrower."]}, "run_times": {"this_property": ["The learned potential PET-OMat, screening of polarisation-switching paths (18 atoms, 6 paths): 39 s on 4 vCPUs (AMD EPYC).", "r²SCAN+U relaxation, 3 runs (18 atoms, spin-polarised): from 30 s (36 k-points, 2 steps) to 55 s (144 k-points, 2 steps) on 16 vCPUs, summing to 2.2 min.", "r²SCAN+U single point with band energies, 2 runs (18 atoms, 144 k-points, spin-polarised): 34 s (bands at 102 k-points) and 76 s (bands at 22 k-points) on 16 vCPUs.", "r²SCAN+U single point with Berry-phase polarisation, 15 runs (18 atoms, 80 k-points, spin-polarised): 82 s to 4.2 min each on 16 vCPUs, summing to 35 min.", "r²SCAN+U single point with Berry-phase polarisation, 4 runs (18 atoms, 80 k-points, spin-polarised): 22 to 31 s each on 16 vCPUs, summing to 1.8 min.", "Together these used 11 vCPU-hours."]}}